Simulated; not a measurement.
{"series": "Loss of SiH3 from In(SiH3)Z2 as a radical, in the gas", "what_changes": "the ligand Z, which stays", "about": "These values are gathered from the members' own records, and the series may have further members that aren't given here. A pair of members is compared in the methods that have both. The methods disagree on it if two put it in opposite orders, each by more than any stated margin, and it's otherwise too close to tell if one is within that margin. Signs are counted likewise. A percentage is null where the mean size is within the margin. Agreement between methods doesn't show that they're right.", "quantities": [{"quantity": "the reaction's enthalpy at 298 K, in kJ/mol", "methods_and_checks": ["Single points, in Gaussian bases, on PBE0-D3(BJ) structures, with shared vibrational and spin–orbit terms. CCSD(T) is in a triple-zeta basis, with MP2's correction to quadruple zeta. A member may never have been made. The check that follows covers only the members that are marked as within it. On 36 measured main-group bond enthalpies (nearly all to H, halogens or alkyls, and none of them to Ga or In), ωB97M-V is off by a mean of 10 kJ/mol (3.1%), and passes the marks that were set beforehand."], "members": [{"member": "InH2(SiH3) (Z = H)", "ωB97M-V": 266.2, "PBE0-D3(BJ)": 255.3, "r²SCAN-D4": 242.7, "ωB97M(2)": 264.5, "CCSD(T)": 261.0}, {"member": "InMe2(SiH3) (Z = Me)", "ωB97M-V": 264.9, "PBE0-D3(BJ)": 253.5, "r²SCAN-D4": 240.2, "ωB97M(2)": 262.9, "CCSD(T)": 259.4}, {"member": "In(SiH3)3 (Z = SiH3, silyl)", "ωB97M-V": 257.9, "PBE0-D3(BJ)": 246.2, "r²SCAN-D4": 233.8, "ωB97M(2)": 256.9, "CCSD(T)": 251.6}, {"member": "In(SiH3)Cl2 (Z = Cl)", "ωB97M-V": 262.4, "PBE0-D3(BJ)": 248.8, "r²SCAN-D4": 237.1, "ωB97M(2)": 261.2, "CCSD(T)": 256.7}], "agreement": {"margin": 4.0, "all methods": {"on_each_member's_sign": {"agree": 4, "disagree": 0}, "on_each_pair's_order": {"agree": 2, "disagree": 0, "too_close_to_tell": 4}}, "PBE0-D3(BJ) against ωB97M-V": {"on_each_member's_sign": {"agree": 4, "disagree": 0}, "on_each_pair's_order": {"agree": 2, "disagree": 0, "too_close_to_tell": 4}, "mean_difference": -11.9, "mean_absolute_difference_as_percent_of_the_mean_size": 4.5, "mean_absolute_difference_in_changes_between_members_as_percent_of_their_mean_size": 30.7}, "r²SCAN-D4 against ωB97M-V": {"on_each_member's_sign": {"agree": 4, "disagree": 0}, "on_each_pair's_order": {"agree": 2, "disagree": 0, "too_close_to_tell": 4}, "mean_difference": -24.4, "mean_absolute_difference_as_percent_of_the_mean_size": 9.3, "mean_absolute_difference_in_changes_between_members_as_percent_of_their_mean_size": 21.9}, "ωB97M(2) against ωB97M-V": {"on_each_member's_sign": {"agree": 4, "disagree": 0}, "on_each_pair's_order": {"agree": 3, "disagree": 0, "too_close_to_tell": 3}, "mean_difference": -1.47, "mean_absolute_difference_as_percent_of_the_mean_size": 0.6, "mean_absolute_difference_in_changes_between_members_as_percent_of_their_mean_size": 12.8}, "CCSD(T) against ωB97M-V": {"on_each_member's_sign": {"agree": 4, "disagree": 0}, "on_each_pair's_order": {"agree": 3, "disagree": 0, "too_close_to_tell": 3}, "mean_difference": -5.67, "mean_absolute_difference_as_percent_of_the_mean_size": 2.2, "mean_absolute_difference_in_changes_between_members_as_percent_of_their_mean_size": 12.8}}}, {"quantity": "the length of the bond that breaks, in Å", "methods_and_checks": ["Relaxed in PBE0-D3(BJ), in the DFT code. On 33 measured gas-phase bond lengths, PBE0-D3(BJ) is off by a mean of 0.009 Å (0.5%), and passes the marks that were set beforehand."], "members": [{"member": "InH2(SiH3) (Z = H)", "PBE0-D3(BJ)": 2.576}, {"member": "InMe2(SiH3) (Z = Me)", "PBE0-D3(BJ)": 2.586}, {"member": "In(SiH3)3 (Z = SiH3, silyl)", "PBE0-D3(BJ)": 2.586}, {"member": "In(SiH3)Cl2 (Z = Cl)", "PBE0-D3(BJ)": 2.555}]}]}